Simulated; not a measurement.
{"series": "Permittivity and gap: rutile TiO₂, as a (001) film strained towards the lattice of RuO₂", "what_changes": "the share of the misfit", "about": "These values are gathered from the members' own records, and the series may have further members that aren't given here. A pair of members is compared in the methods that have both. The methods disagree on it if two put it in opposite orders, each by more than any stated margin, and it's otherwise too close to tell if one is within that margin. Signs are counted likewise. A percentage is null where the mean size is within the margin. Agreement between methods doesn't show that they're right.", "quantities": [{"quantity": "1000 over the static permittivity normal to the film", "methods_and_checks": ["DFT in VASP at 0 K, in small ordered cells, from structures that the learned potential PET-MAD proposed. Each functional has its own relaxations. A ferroelectric cell's permittivity is that of one frozen domain. So a dopant or strain that makes it more polar can lower it here, and yet raise it at room temperature, by bringing the Curie point nearer. No such permittivity has a check against measurements. Of the checks against measurements that bear on such cells, r²SCAN+rVV10 passed 1 and missed 3, as the members' records say. Undoped rutile TiO₂ is much too soft here. Its permittivity in r²SCAN+rVV10 is about 270 along a and 440 along c, against a measured 90 and 167 at room temperature, and 115 and 251 at 4 K (Samara and Peercy). So it probably turns polar too readily with strain or dopants. In PBEsol even the stress-free crystal distorts, by its vibration at (½, ½, ¼), which the real one doesn't."], "members": [{"member": "0%", "note": "Its own record lists a doubt.", "r²SCAN+rVV10": 2.3, "PBEsol": 1.1, "LDA": 3.0}, {"member": "25%", "note": "Its own record lists a doubt.", "r²SCAN+rVV10": 2.8, "PBEsol": 1.2, "LDA": 3.6}, {"member": "50%", "note": "Its own record lists a doubt.", "r²SCAN+rVV10": 3.3, "PBEsol": 1.8, "LDA": 4.1}, {"member": "100%", "r²SCAN+rVV10": 4.0, "PBEsol": 2.6, "LDA": 4.9}], "agreement": {"margin": 0.3, "all methods": {"on_each_member's_sign": {"agree": 4, "disagree": 0}, "on_each_pair's_order": {"agree": 5, "disagree": 0, "too_close_to_tell": 1}}, "PBEsol against r²SCAN+rVV10": {"on_each_member's_sign": {"agree": 4, "disagree": 0}, "on_each_pair's_order": {"agree": 5, "disagree": 0, "too_close_to_tell": 1}, "mean_difference": -1.42, "mean_absolute_difference_as_percent_of_the_mean_size": 46.0, "mean_absolute_difference_in_changes_between_members_as_percent_of_their_mean_size": 23.2}, "LDA against r²SCAN+rVV10": {"on_each_member's_sign": {"agree": 4, "disagree": 0}, "on_each_pair's_order": {"agree": 6, "disagree": 0}, "mean_difference": 0.8, "mean_absolute_difference_as_percent_of_the_mean_size": 25.8, "mean_absolute_difference_in_changes_between_members_as_percent_of_their_mean_size": 10.7}}}, {"quantity": "1000 over the mean static permittivity", "methods_and_checks": ["DFT in VASP at 0 K, in small ordered cells, from structures that the learned potential PET-MAD proposed. Each functional has its own relaxations. A ferroelectric cell's permittivity is that of one frozen domain. So a dopant or strain that makes it more polar can lower it here, and yet raise it at room temperature, by bringing the Curie point nearer. No such permittivity has a check against measurements. Of the checks against measurements that bear on such cells, r²SCAN+rVV10 passed 1 and missed 3, as the members' records say. Undoped rutile TiO₂ is much too soft here. Its permittivity in r²SCAN+rVV10 is about 270 along a and 440 along c, against a measured 90 and 167 at room temperature, and 115 and 251 at 4 K (Samara and Peercy). So it probably turns polar too readily with strain or dopants. In PBEsol even the stress-free crystal distorts, by its vibration at (½, ½, ¼), which the real one doesn't."], "members": [{"member": "0%", "note": "Its own record lists a doubt.", "r²SCAN+rVV10": 3.1, "PBEsol": 2.0, "LDA": 4.1}, {"member": "25%", "note": "Its own record lists a doubt.", "r²SCAN+rVV10": 3.8, "PBEsol": 2.1, "LDA": 4.9}, {"member": "50%", "note": "Its own record lists a doubt.", "r²SCAN+rVV10": 4.5, "PBEsol": 2.8, "LDA": 5.4}, {"member": "100%", "r²SCAN+rVV10": 5.3, "PBEsol": 3.8, "LDA": 6.1}], "agreement": {"margin": 0.3, "all methods": {"on_each_member's_sign": {"agree": 4, "disagree": 0}, "on_each_pair's_order": {"agree": 5, "disagree": 0, "too_close_to_tell": 1}}, "PBEsol against r²SCAN+rVV10": {"on_each_member's_sign": {"agree": 4, "disagree": 0}, "on_each_pair's_order": {"agree": 5, "disagree": 0, "too_close_to_tell": 1}, "mean_difference": -1.5, "mean_absolute_difference_as_percent_of_the_mean_size": 35.9, "mean_absolute_difference_in_changes_between_members_as_percent_of_their_mean_size": 27.4}, "LDA against r²SCAN+rVV10": {"on_each_member's_sign": {"agree": 4, "disagree": 0}, "on_each_pair's_order": {"agree": 6, "disagree": 0}, "mean_difference": 0.95, "mean_absolute_difference_as_percent_of_the_mean_size": 22.8, "mean_absolute_difference_in_changes_between_members_as_percent_of_their_mean_size": 13.7}}}, {"quantity": "the permittivity between fields of ±1 MV/cm normal to the film", "methods_and_checks": ["DFT in VASP at 0 K, in small ordered cells, from structures that the learned potential PET-MAD proposed. Each functional has its own relaxations. Of the checks against measurements that bear on such cells, r²SCAN+rVV10 passed none and missed 1, as the members' records say."], "members": [{"member": "0%", "note": "Its own record lists a doubt.", "r²SCAN+rVV10": 304.0, "PBEsol": 415.0, "LDA": 272.0}, {"member": "25%", "note": "Its own record lists a doubt.", "r²SCAN+rVV10": 277.0, "PBEsol": 370.0, "LDA": 241.0}, {"member": "50%", "note": "Its own record lists a doubt.", "r²SCAN+rVV10": 251.0, "PBEsol": 340.0, "LDA": 218.0}, {"member": "100%", "r²SCAN+rVV10": 221.0, "PBEsol": 294.0, "LDA": 190.0}], "agreement": {"margin": 8.2, "all methods": {"on_each_member's_sign": {"agree": 4, "disagree": 0}, "on_each_pair's_order": {"agree": 6, "disagree": 0}}, "PBEsol against r²SCAN+rVV10": {"on_each_member's_sign": {"agree": 4, "disagree": 0}, "on_each_pair's_order": {"agree": 6, "disagree": 0}, "mean_difference": 91.5, "mean_absolute_difference_as_percent_of_the_mean_size": 34.8, "mean_absolute_difference_in_changes_between_members_as_percent_of_their_mean_size": 42.9}, "LDA against r²SCAN+rVV10": {"on_each_member's_sign": {"agree": 4, "disagree": 0}, "on_each_pair's_order": {"agree": 6, "disagree": 0}, "mean_difference": -33.0, "mean_absolute_difference_as_percent_of_the_mean_size": 12.5, "mean_absolute_difference_in_changes_between_members_as_percent_of_their_mean_size": 5.8}}}, {"quantity": "the gap, in eV", "methods_and_checks": ["DFT in VASP at 0 K, in small ordered cells, from structures that the learned potential PET-MAD proposed. Each functional has its own relaxations, but for the hybrids and any G₀W₀, which are on the r²SCAN+rVV10 structures. Of the checks against measurements that bear on such cells, HSE06 passed 1 and missed none, as the members' records say."], "members": [{"member": "0%", "note": "Its own record lists a doubt.", "r²SCAN+rVV10": 2.21, "PBEsol": 1.87, "LDA": 1.84, "HSE06": 3.4, "dielectric-dependent hybrid": 3.0}, {"member": "25%", "note": "Its own record lists a doubt.", "r²SCAN+rVV10": 2.21, "PBEsol": 1.85, "LDA": 1.84, "HSE06": 3.41, "dielectric-dependent hybrid": 3.0}, {"member": "50%", "note": "Its own record lists a doubt.", "r²SCAN+rVV10": 2.22, "PBEsol": 1.85, "LDA": 1.84, "HSE06": 3.43, "dielectric-dependent hybrid": 3.01, "G₀W₀": 3.59}, {"member": "100%", "r²SCAN+rVV10": 2.25, "PBEsol": 1.87, "LDA": 1.86, "HSE06": 3.48, "dielectric-dependent hybrid": 3.04}], "agreement": {"margin": 0.02, "all methods": {"on_each_member's_sign": {"agree": 4, "disagree": 0}, "on_each_pair's_order": {"agree": 0, "disagree": 0, "too_close_to_tell": 6}}, "PBEsol against r²SCAN+rVV10": {"on_each_member's_sign": {"agree": 4, "disagree": 0}, "on_each_pair's_order": {"agree": 0, "disagree": 0, "too_close_to_tell": 6}, "mean_difference": -0.362, "mean_absolute_difference_as_percent_of_the_mean_size": 16.3, "mean_absolute_difference_in_changes_between_members_as_percent_of_their_mean_size": 100.0}, "LDA against r²SCAN+rVV10": {"on_each_member's_sign": {"agree": 4, "disagree": 0}, "on_each_pair's_order": {"agree": 0, "disagree": 0, "too_close_to_tell": 6}, "mean_difference": -0.377, "mean_absolute_difference_as_percent_of_the_mean_size": 17.0, "mean_absolute_difference_in_changes_between_members_as_percent_of_their_mean_size": 53.8}, "HSE06 against r²SCAN+rVV10": {"on_each_member's_sign": {"agree": 4, "disagree": 0}, "on_each_pair's_order": {"agree": 3, "disagree": 0, "too_close_to_tell": 3}, "mean_difference": 1.21, "mean_absolute_difference_as_percent_of_the_mean_size": 54.3, "mean_absolute_difference_in_changes_between_members_as_percent_of_their_mean_size": 100.0}, "dielectric-dependent hybrid against r²SCAN+rVV10": {"on_each_member's_sign": {"agree": 4, "disagree": 0}, "on_each_pair's_order": {"agree": 3, "disagree": 0, "too_close_to_tell": 3}, "mean_difference": 0.79, "mean_absolute_difference_as_percent_of_the_mean_size": 35.5, "mean_absolute_difference_in_changes_between_members_as_percent_of_their_mean_size": 0.0}}}]}